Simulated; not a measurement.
{"material": "Cmce Ga(100) on I4/mmm In(101)", "family": "joints between two conductors", "design": {"substrate": "In", "film": "Ga", "fit": 1}, "method": "One abrupt interface between two stoichiometric slabs in vacuum, at 0 K, with the film strained to the substrate. Indices are on the axes of each space group's standard setting. Each crystal was relaxed beforehand in r²SCAN+rVV10 in VASP. The learned potential PET-MAD ranked its faces and endings, and with D3 chose the arrangement, and but for magnetic metals and some other magnets set the film's thinning and inner displacements and each slab's far face, which DFT holds as they are. r²SCAN+rVV10 in our DFT code (PAW, 480 eV, dipole correction) relaxed up to 6 Å on each side of the interface, and the same atoms of each slab alone, for up to three pairs of endings. The values are those of the pair with the highest work of separation less the cost of its two cuts, which is the potential's less what the bare slabs gain in DFT.", "check_against_measurements": {"summary": "The works were compared with published values for 30 pairs. The 6 pairs of solid elements, whose values rest on estimated surface energies, were 0.27 J/m² off (root mean square), but the 24 of a metal on a carbide, nitride or boride, mostly measured as liquid drops and then raised by 28% (the median by which the solid metals' calculated surface energies exceed their liquids' measured surface tensions), were 1.3 J/m² too high on average, and their differences hardly beat predicting none (1.15 against 1.26 J/m²). The work functions of 41 faces, nearly all of elements, were 0.31 eV off, and 0.11 eV too low on average. Works between other compounds, and the distance, are unchecked. About a fifth of the library was added after this comparison: most of its magnets, ordered alloys and semimetals, every crystal of over 24 atoms, and those with Pr, Nd or a noble gas.", "properties": {"work of separation": {"bar": "missed, with an error in a change of 1.18 J/m², against a bar of 0.45 and 1.44 for predicting no change", "least_change_taken_as_resolved": "1.45 J/m²"}, "contact potential": {"bar": "missed, with an error in a change of 0.41 eV, against a bar of 0.30 and 0.82 for predicting no change", "least_change_taken_as_resolved": "0.45 eV"}}}, "warnings": ["Nothing tests whether the two crystals would react, or whether this interface could be grown. Other faces, endings or oxygen contents can give very different values."], "caution": "Some of these results are doubtful; see the notes after them.", "substrate": {"formula": "In", "space_group": "I4/mmm", "face": "(101)", "cells_in_the_ending": 1, "outer_planes_before_relaxing": "In, In at 2.7 Å", "bare_work_function_eV": 4.02}, "film": {"formula": "Ga", "space_group": "Cmce", "face": "(100)", "cells_in_the_ending": 1, "outer_planes_before_relaxing": "Ga₄, Ga₄ at 2.2 Å", "note": "The lattice lengths are the unstrained crystal's, and the bare levels the strained film's.", "bare_work_function_eV": 4.45}, "fit": "2 cells of Ga(100) on 7 of In(101), with [011] along [15-1], in 66.7 Å² and 83 atoms; the film is strained by +0.2% and −1.8% in the plane and +1.2% along its normal", "values": {"work_of_separation_J_per_m2": 1.07, "shortest_distance_across_A": 2.83, "contact_potential_eV": 0.43}, "standard_errors": {}, "definitions": {"work_of_separation_J_per_m2": "The energy to part the interface into two relaxed slabs, with the film still strained.", "shortest_distance_across_A": "The shortest distance between an atom of the substrate and one of the film.", "contact_potential_eV": "The film's work function less the substrate's, on the bare faces that join."}, "search": ["the learned potential PET-MAD, with D3's dispersion, relaxed 32 placings, and has a work of separation of 1.05 J/m² for this one", "Ga ends, before relaxing and in one cell of its face, in Ga₄, Ga₄ at 2.2 Å"], "other_endings": [], "bonding": "shortest distance across 2.83 Å (Ga–In, the film's atom first); contacts within 1.17 times their covalent radii and 0.7 Å of both atoms' shortest: Ga–In 12.0 per nm² at 2.83–3.06 Å", "structure": {"cell_A": [[-8.267, 2.882, 0.0], [-6.614, -5.764, 0.0], [0.0, 0.0, 38.4]], "symbols": "In In In In In In In In In In In In In In In In In In In In In In In In In In In In In In In In In In In Ga Ga Ga Ga Ga Ga Ga Ga Ga Ga Ga Ga Ga Ga Ga Ga Ga Ga Ga Ga Ga Ga Ga Ga Ga Ga Ga Ga Ga Ga Ga Ga Ga Ga Ga Ga Ga Ga Ga Ga Ga Ga Ga Ga Ga Ga Ga Ga", "substrate_atoms": 35, "positions_from_the_learned_potential_A": [[-9.92, -1.83, 6.94], [-8.27, -2.82, 9.65], [-8.27, -0.91, 12.28], [-10.01, -1.83, 14.84], [-11.64, -2.91, 17.55], [-8.27, 1.05, 6.94], [-6.61, 0.06, 9.65], [-6.61, 1.97, 12.28], [-8.29, 1.06, 14.86], [-9.98, 0.03, 17.49], [-6.61, -1.83, 6.94], [-4.96, -2.82, 9.65], [-4.96, -0.91, 12.28], [-6.59, -1.85, 14.98], [-8.37, -2.7, 17.46], [-4.96, 1.05, 6.94], [-3.31, 0.06, 9.65], [-9.92, -3.79, 12.28], [-4.96, 1.03, 14.91], [-6.72, 0.17, 17.5], [-3.31, -1.83, 6.94], [-9.92, 0.06, 9.65], [-1.65, -0.91, 12.28], [-3.39, -1.83, 15.03], [-5.05, -2.83, 18.12], [-8.27, -4.71, 6.94], [-6.61, -5.7, 9.65], [-6.61, -3.79, 12.28], [-8.28, -4.72, 14.92], [-3.31, 0.09, 17.64], [-13.23, -1.83, 6.94], [-11.57, -2.82, 9.65], [-11.57, -0.91, 12.28], [-13.28, -1.78, 15.04], [-6.76, -5.71, 17.62], [-3.11, 0.01, 31.46], [-8.03, -1.32, 31.46], [-3.96, -2.39, 31.46], [-7.18, 1.09, 31.46], [-6.78, -0.44, 29.2], [-4.34, -0.87, 29.2], [-7.82, -2.88, 29.19], [-9.92, -4.19, 29.2], [-3.08, 0.19, 26.96], [-8.05, -1.49, 26.96], [-4.06, -2.23, 26.96], [-7.07, 0.92, 26.96], [-6.79, -0.56, 24.73], [-4.34, -0.76, 24.74], [-7.78, -2.98, 24.74], [-9.98, -4.09, 24.74], [-3.07, 0.26, 22.5], [-8.06, -1.55, 22.47], [-4.07, -2.18, 22.52], [-7.05, 0.89, 22.5], [-6.84, -0.59, 20.23], [-4.34, -0.68, 20.28], [-7.68, -3.01, 20.2], [-10.0, -4.02, 20.17], [-10.55, -1.43, 31.46], [-0.59, 0.12, 31.46], [-11.4, -3.84, 31.46], [-6.35, -3.23, 31.46], [-5.95, -4.76, 29.2], [-11.79, -2.31, 29.2], [-8.65, 1.44, 29.19], [-10.75, 0.13, 29.2], [-10.52, -1.25, 26.96], [-0.61, -0.05, 26.96], [-11.5, -3.67, 26.96], [-6.24, -3.4, 26.96], [-5.96, -4.87, 24.74], [-11.77, -2.19, 24.73], [-8.59, 1.34, 24.74], [-10.79, 0.23, 24.75], [-10.51, -1.19, 22.47], [-0.62, -0.12, 22.51], [-11.51, -3.64, 22.5], [-6.23, -3.43, 22.53], [-5.98, -4.93, 20.29], [-11.76, -2.15, 20.27], [-8.58, 1.29, 20.2], [-10.89, 0.28, 20.2]], "relaxed_positions_A": [[-9.92, -1.83, 6.94], [-8.27, -2.82, 9.65], [-8.27, -0.91, 12.28], [-9.92, -1.91, 14.89], [-11.44, -2.98, 17.55], [-8.27, 1.05, 6.94], [-6.61, 0.06, 9.65], [-6.61, 1.97, 12.28], [-8.26, 1.0, 14.9], [-9.84, -0.07, 17.54], [-6.61, -1.83, 6.94], [-4.96, -2.82, 9.65], [-4.96, -0.91, 12.28], [-6.52, -1.91, 14.98], [-8.16, -2.8, 17.48], [-4.96, 1.05, 6.94], [-3.31, 0.06, 9.65], [-9.92, -3.79, 12.28], [-4.95, 0.96, 14.93], [-6.56, 0.09, 17.51], [-3.31, -1.83, 6.94], [-9.92, 0.06, 9.65], [-1.65, -0.91, 12.28], [-3.32, -1.9, 15.06], [-4.86, -2.9, 17.99], [-8.27, -4.71, 6.94], [-6.61, -5.7, 9.65], [-6.61, -3.79, 12.28], [-8.25, -4.8, 14.93], [-3.18, 0.03, 17.64], [-13.23, -1.83, 6.94], [-11.57, -2.82, 9.65], [-11.57, -0.91, 12.28], [-13.19, -1.84, 15.06], [-6.58, -5.77, 17.6], [-3.11, 0.01, 31.47], [-8.03, -1.32, 31.46], [-3.96, -2.39, 31.46], [-7.18, 1.09, 31.46], [-6.78, -0.44, 29.21], [-4.34, -0.87, 29.21], [-7.82, -2.88, 29.2], [-9.92, -4.19, 29.2], [-3.08, 0.19, 26.97], [-8.05, -1.49, 26.97], [-4.06, -2.23, 26.97], [-7.07, 0.92, 26.97], [-6.77, -0.54, 24.75], [-4.33, -0.77, 24.76], [-7.79, -2.97, 24.77], [-9.96, -4.1, 24.75], [-3.06, 0.25, 22.52], [-8.06, -1.55, 22.52], [-4.06, -2.19, 22.54], [-7.04, 0.9, 22.51], [-6.83, -0.57, 20.26], [-4.33, -0.71, 20.26], [-7.68, -2.99, 20.26], [-9.97, -4.06, 20.2], [-10.55, -1.43, 31.47], [-0.59, 0.13, 31.46], [-11.4, -3.83, 31.46], [-6.35, -3.23, 31.46], [-5.95, -4.76, 29.21], [-11.78, -2.31, 29.21], [-8.65, 1.44, 29.2], [-10.74, 0.13, 29.2], [-10.52, -1.25, 26.97], [-0.6, -0.05, 26.97], [-11.5, -3.67, 26.97], [-6.24, -3.4, 26.97], [-5.95, -4.86, 24.76], [-11.78, -2.22, 24.75], [-8.6, 1.36, 24.75], [-10.77, 0.21, 24.77], [-10.5, -1.2, 22.51], [-0.61, -0.11, 22.52], [-11.51, -3.64, 22.52], [-6.22, -3.42, 22.55], [-5.97, -4.89, 20.28], [-11.74, -2.18, 20.25], [-8.57, 1.32, 20.21], [-10.88, 0.24, 20.24]], "largest_force_eV_per_A": 0.056}, "notes_on_the_results": {"warnings": ["The calculated cell of In differs in shape from its measured one by over 5%, so the fit and the strains may not be the real crystal's."]}, "run_times": ["structure search with the learned potential PET-MAD and D3 (83 atoms): 70 s on 16 vCPUs (Intel Xeon).", "r²SCAN+rVV10 relaxation of a slab in our DFT code, 3 runs (35 to 83 atoms): 23 to 80 s each on 16 vCPUs (AMD EPYC, Intel Xeon).", "r²SCAN+rVV10 single point of a slab in our DFT code, 3 runs (35 to 83 atoms): 38 to 105 s each on 16 vCPUs (AMD EPYC, Intel Xeon)."]}